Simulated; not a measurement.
{"material": "amorphous SiO₂/largely crystalline HfO₂ with an oxide layer of 75% W and 25% Ge", "family": "dipole layers between amorphous silica and largely crystalline hafnia", "design": {"dopant": "W", "codopant": "Ge", "share": 25}, "added_cations_1e14_per_cm2": {"Ge": 1.81, "W": 5.44}, "method": "Learned potentials made this structure. NEP89 quenched the two films, and PET-MAD relaxed them, and then, with every mass set to 25 u, melted the middle of the stack at 5000 K, held it at 3200 K for 4.5 ps, cooled it to 1400 K in 9 ps and then to 100 K, and relaxed it. r²SCAN at 500 eV (PAW, Γ point, dipole correction) then relaxed it for up to 12 steps, towards 0.12 eV/Å. Atoms tagged 0 stayed where the potentials put them, and those tagged 2 moved as one body. The undoped stacks' and crystalline oxides' values were calculated beforehand in the DFT code, with the same PAW files. A threshold shift is the vacuum step of a blank, which is the same stack with a layer of HfO₂, less this stack's.", "check_against_measurements": "This method missed its check: for six elements, differences between mean shifts were 0.32 V off, where 0.25 was allowed and predicting no change gives 0.44. That supports a large change's direction, and not its size. The other quantities are unchecked. No measured shift was compared for Ge. No measured shift was compared for W.", "limits": "There is no silicon channel, gate metal or fixed charge, and the layer was put at the interface by hand. The potentials have no explicit long-range electrostatics. PET-MAD's energies favour large dipoles more than r²SCAN's do, so it probably exaggerates differences between layers. The slab's free faces can set its gap. The melt's height is fixed by an assumed volume for each oxide, which the added thickness mostly repeats.", "note": "This is one small glass. Its step scatters from glass to glass by 0.6 to 1.2 V, depending on the layer, so only the mean of many is a prediction. A state's shares are as the DFT code divides it among the atoms, and another division would give other shares.", "zero_of_the_shifts": "The blank only adds HfO₂ to HfO₂, which should shift nothing, yet its vacuum step lies 0.26 ± 0.05 V from that of the stack with no layer, for an unknown cause. So the zero of these shifts is unsure by about that much, and those from the blank were mostly more negative than the measured ones.", "threshold_shift_of_all_cells_V": {"mean": -0.291, "standard_error": 0.09, "cells": 120, "mean_from_the_stack_with_no_layer": -0.028}, "r2SCAN": {"vacuum_step_hafnia_less_silica_eV": -1.433, "slab_gap_eV": 2.978, "highest_filled_state_shares": {"O": 0.94, "Si": 0.0, "Hf": 0.06, "W": 0.0, "Ge": 0.0}, "lowest_empty_state_shares": {"O": 0.38, "Si": 0.0, "Hf": 0.07, "W": 0.55, "Ge": 0.0}, "threshold_shift_V": 0.407, "largest_force_left_eV_per_angstrom": 0.12, "dopants": {"Ge": {"effective_coordination_number": 3.99, "oxygen_bond_angstrom": 1.74, "share_of_its_oxygens_on_Si": 0.43, "share_of_its_oxygens_on_Hf": 0.14}, "W": {"effective_coordination_number": 4.38, "oxygen_bond_angstrom": 1.821, "share_of_its_oxygens_on_Si": 0.07, "share_of_its_oxygens_on_Hf": 0.63}}, "Si_O_Si_bridges": 45, "oxygens_on_one_Si": 6, "O_O_bonds": 0}, "structure_from_the_learned_potentials": {"cell_angstrom": [10.5, 10.5, 30.0], "elements": "O Si O Si O O O O O O Si O Si O O O O Si O Si O O O Si O O Si O O O O Si Si Si O O Si O Si O O O O O O O Si Si Si O Si O Si Si O Si O O O O Si O Si Si O O O O O O Si O O Hf O O O O O O O Hf O O Hf O O Hf Hf Hf Hf O O O O O Hf O O O O O Hf O Hf Hf Hf O Hf O Hf Hf O O O Hf O Hf Hf O O O O Hf O O O O O O Hf O O Hf O O Hf O O Hf Hf O O O O O O W O W O O O O W Ge O W O O W O O W O O O O O O O O O Ge", "tags": "100011000101101101011011100110011111000111001110001001111000010000000100112112122211122211122211212112212121122112112112212212222112221121122211111111111111111111111111111111", "positions_angstrom": [[0.951, 2.767, 10.297], [8.499, 0.38, 6.316], [6.005, 5.307, 7.909], [9.253, 5.872, 6.851], [9.056, 4.175, 14.261], [6.976, 3.812, 9.804], [2.183, 1.842, 8.097], [8.112, 10.235, 7.76], [0.698, 2.908, 6.177], [6.443, 9.413, 9.806], [9.8, 2.844, 7.024], [8.082, 6.058, 10.598], [0.924, 1.585, 9.199], [5.594, 0.103, 7.29], [4.246, 5.286, 12.47], [9.469, 1.731, 13.326], [1.512, 9.627, 7.766], [6.496, 0.289, 10.784], [10.091, 1.973, 8.36], [9.376, 6.63, 9.748], [4.514, 4.331, 9.816], [7.318, 10.379, 5.304], [6.609, 1.218, 9.456], [3.775, 5.268, 10.931], [7.838, 5.478, 16.692], [7.854, 5.862, 6.019], [1.434, 7.113, 6.002], [0.086, 5.943, 16.04], [7.767, 0.439, 11.741], [1.994, 0.681, 5.737], [9.397, 4.352, 7.39], [0.276, 9.293, 10.878], [0.805, 4.258, 10.91], [5.347, 4.627, 13.437], [6.357, 7.801, 15.933], [5.185, 0.604, 11.669], [5.011, 2.874, 6.102], [5.503, 6.865, 5.801], [4.252, 7.87, 5.809], [10.081, 9.887, 12.204], [3.033, 8.932, 9.569], [0.7, 0.146, 9.999], [9.069, 6.907, 8.115], [4.816, 9.271, 5.093], [9.813, 8.152, 10.187], [3.751, 6.834, 10.551], [9.553, 3.308, 12.946], [2.5, 8.381, 8.158], [2.096, 2.129, 6.493], [8.59, 2.023, 6.294], [3.056, 8.212, 11.013], [5.71, 4.23, 5.52], [5.738, 3.947, 8.785], [7.557, 4.582, 11.096], [0.452, 3.98, 12.496], [8.922, 0.27, 12.852], [10.451, 5.41, 10.084], [1.685, 7.072, 7.622], [0.053, 6.23, 5.884], [9.991, 10.393, 6.01], [1.025, 9.971, 6.236], [6.64, 4.648, 12.434], [6.66, 10.376, 8.472], [6.28, 5.552, 6.308], [3.852, 8.416, 7.276], [5.303, 1.534, 5.22], [3.381, 3.003, 6.067], [5.571, 2.79, 7.646], [1.128, 8.597, 5.407], [5.687, 5.32, 14.862], [5.718, 0.02, 5.667], [2.946, 6.941, 5.316], [1.252, 2.834, 21.117], [8.346, 9.294, 19.524], [6.506, 9.245, 23.087], [4.434, 4.301, 17.171], [1.289, 7.821, 21.077], [6.503, 3.998, 23.088], [0.178, 1.073, 16.602], [8.256, 3.672, 24.899], [8.256, 8.923, 24.9], [4.754, 5.112, 23.382], [2.867, 5.425, 19.342], [1.324, 0.162, 21.25], [9.966, 1.569, 20.741], [10.004, 9.246, 23.084], [1.262, 1.23, 24.847], [8.254, 10.361, 23.374], [6.576, 6.649, 20.689], [1.617, 1.953, 17.647], [4.667, 4.136, 19.487], [10.008, 1.271, 22.892], [4.756, 1.23, 24.846], [3.002, 3.999, 23.089], [4.582, 0.107, 21.052], [2.907, 2.981, 19.23], [4.756, 10.36, 23.374], [8.293, 2.638, 20.644], [1.253, 3.67, 24.907], [3.359, 0.766, 13.897], [2.372, 0.589, 18.971], [6.505, 6.522, 22.897], [3.004, 7.776, 24.478], [8.217, 5.448, 21.226], [3.004, 2.523, 24.474], [5.8, 6.028, 16.754], [10.005, 2.525, 24.475], [5.317, 1.826, 15.968], [1.204, 9.297, 19.623], [1.25, 8.923, 24.901], [1.255, 5.11, 23.381], [9.897, 6.682, 20.821], [2.66, 4.924, 14.98], [3.007, 1.276, 22.886], [8.274, 0.134, 21.252], [3.083, 6.893, 20.825], [4.75, 3.67, 24.902], [4.931, 9.291, 19.524], [2.97, 1.522, 20.776], [10.008, 3.995, 23.088], [8.248, 1.233, 24.844], [1.302, 5.322, 21.278], [1.261, 6.482, 24.85], [1.253, 10.362, 23.373], [3.1, 8.429, 19.384], [3.009, 6.526, 22.894], [3.003, 9.25, 23.092], [10.004, 6.522, 22.897], [8.256, 6.482, 24.852], [8.21, 7.916, 21.031], [6.645, 1.639, 20.796], [6.503, 1.272, 22.888], [4.756, 8.92, 24.9], [6.506, 7.774, 24.479], [2.715, 2.405, 16.035], [4.782, 5.32, 21.182], [10.005, 7.778, 24.476], [4.888, 7.844, 21.043], [4.805, 2.662, 20.931], [6.503, 2.525, 24.472], [8.257, 5.112, 23.379], [4.755, 6.479, 24.856], [6.577, 8.166, 19.156], [5.956, 5.624, 18.851], [10.006, 0.131, 19.327], [6.686, 0.246, 19.314], [4.762, 3.122, 13.715], [10.275, 9.766, 16.622], [1.497, 8.36, 11.426], [6.069, 1.167, 17.495], [2.262, 4.842, 10.926], [5.977, 2.606, 18.692], [7.646, 0.934, 16.881], [3.709, 6.705, 16.823], [9.035, 5.674, 15.372], [4.454, 10.257, 13.004], [8.701, 3.555, 11.601], [2.876, 5.111, 16.654], [8.226, 9.936, 14.084], [5.583, 9.805, 14.271], [6.971, 8.563, 14.38], [1.507, 4.214, 17.593], [10.344, 5.266, 19.318], [1.251, 4.224, 19.702], [10.499, 9.154, 15.049], [8.745, 9.135, 17.357], [1.145, 9.082, 17.527], [0.233, 2.7, 19.005], [4.946, 10.224, 17.633], [6.563, 7.722, 12.97], [3.862, 8.819, 12.269], [8.562, 7.194, 14.583], [10.024, 8.082, 19.378], [3.96, 2.107, 14.871]]}, "structure_after_r2SCAN": {"cell_angstrom": [10.5, 10.5, 30.0], "elements": "O Si O Si O O O O O O Si O Si O O O O Si O Si O O O Si O O Si O O O O Si Si Si O O Si O Si O O O O O O O Si Si Si O Si O Si Si O Si O O O O Si O Si Si O O O O O O Si O O Hf O O O O O O O Hf O O Hf O O Hf Hf Hf Hf O O O O O Hf O O O O O Hf O Hf Hf Hf O Hf O Hf Hf O O O Hf O Hf Hf O O O O Hf O O O O O O Hf O O Hf O O Hf O O Hf Hf O O O O O O W O W O O O O W Ge O W O O W O O W O O O O O O O O O Ge", "tags": "100011000101101101011011100110011111000111001110001001111000010000000100112112122211122211122211212112212121122112112112212212222112221121122211111111111111111111111111111111", "positions_angstrom": [[0.984, 2.786, 10.281], [8.499, 0.38, 6.316], [6.005, 5.307, 7.909], [9.253, 5.872, 6.851], [8.994, 4.092, 14.158], [7.036, 3.798, 9.713], [2.183, 1.842, 8.097], [8.112, 10.235, 7.76], [0.698, 2.908, 6.177], [6.441, 9.394, 9.785], [9.8, 2.844, 7.024], [8.248, 5.997, 10.553], [0.936, 1.607, 9.191], [5.594, 0.103, 7.29], [4.513, 5.476, 12.39], [9.49, 1.692, 13.263], [1.512, 9.627, 7.766], [6.462, 0.262, 10.763], [10.091, 1.973, 8.36], [9.51, 6.619, 9.713], [4.542, 4.314, 9.828], [7.318, 10.379, 5.304], [6.635, 1.211, 9.461], [3.832, 5.259, 10.947], [8.042, 5.511, 16.6], [7.854, 5.862, 6.019], [1.434, 7.113, 6.002], [0.226, 5.865, 15.766], [7.651, 0.407, 11.821], [1.994, 0.681, 5.737], [9.397, 4.352, 7.39], [0.324, 9.317, 10.827], [0.901, 4.253, 10.946], [5.528, 4.627, 13.305], [6.431, 7.72, 15.72], [5.091, 0.546, 11.557], [5.011, 2.874, 6.102], [5.503, 6.865, 5.801], [4.252, 7.87, 5.809], [10.029, 9.897, 12.081], [3.036, 8.945, 9.566], [0.752, 0.17, 9.976], [9.069, 6.907, 8.115], [4.816, 9.271, 5.093], [9.933, 8.145, 10.108], [3.568, 6.762, 10.432], [9.562, 3.255, 12.862], [2.5, 8.381, 8.158], [2.096, 2.129, 6.493], [8.59, 2.023, 6.294], [3.048, 8.181, 10.986], [5.71, 4.23, 5.52], [5.738, 3.947, 8.785], [7.691, 4.52, 10.982], [0.446, 3.991, 12.508], [8.912, 0.248, 12.806], [10.666, 5.465, 10.074], [1.685, 7.072, 7.622], [0.053, 6.23, 5.884], [9.991, 10.393, 6.01], [1.025, 9.971, 6.236], [6.817, 4.574, 12.329], [6.66, 10.376, 8.472], [6.28, 5.552, 6.308], [3.852, 8.416, 7.276], [5.303, 1.534, 5.22], [3.381, 3.003, 6.067], [5.571, 2.79, 7.646], [1.128, 8.597, 5.407], [5.94, 5.222, 14.738], [5.718, 0.02, 5.667], [2.946, 6.941, 5.316], [1.421, 2.585, 20.726], [8.536, 9.006, 19.017], [6.699, 8.983, 22.69], [4.711, 4.113, 16.886], [1.462, 7.567, 20.681], [6.696, 3.736, 22.691], [0.503, 0.739, 16.127], [8.449, 3.41, 24.502], [8.448, 8.661, 24.503], [4.946, 4.85, 22.985], [3.037, 5.162, 18.96], [1.504, -0.102, 20.846], [10.133, 1.278, 20.34], [10.197, 8.984, 22.686], [1.455, 0.968, 24.45], [8.447, 10.099, 22.976], [6.764, 6.381, 20.315], [1.763, 1.725, 17.284], [4.856, 3.844, 19.158], [10.2, 1.009, 22.495], [4.949, 0.968, 24.449], [3.195, 3.737, 22.692], [4.771, -0.16, 20.637], [3.09, 2.717, 18.856], [4.949, 10.098, 22.977], [8.475, 2.359, 20.265], [1.446, 3.408, 24.51], [3.434, 0.705, 13.81], [2.516, 0.34, 18.564], [6.698, 6.26, 22.5], [3.197, 7.514, 24.081], [8.41, 5.203, 20.858], [3.197, 2.261, 24.077], [5.968, 5.941, 16.624], [10.198, 2.263, 24.078], [5.526, 1.718, 15.639], [1.383, 9.026, 19.212], [1.443, 8.661, 24.504], [1.448, 4.848, 22.984], [10.07, 6.431, 20.425], [2.854, 4.917, 14.729], [3.2, 1.014, 22.489], [8.47, -0.144, 20.835], [3.267, 6.645, 20.441], [4.943, 3.408, 24.505], [5.121, 9.017, 19.106], [3.156, 1.245, 20.381], [10.201, 3.733, 22.69], [8.44, 0.971, 24.447], [1.529, 5.076, 20.886], [1.454, 6.22, 24.453], [1.446, 10.1, 22.976], [3.283, 8.181, 19.012], [3.202, 6.264, 22.497], [3.196, 8.988, 22.695], [10.197, 6.26, 22.5], [8.449, 6.22, 24.455], [8.375, 7.669, 20.555], [6.839, 1.34, 20.402], [6.696, 1.01, 22.491], [4.949, 8.657, 24.503], [6.698, 7.512, 24.082], [2.934, 2.52, 15.803], [4.928, 5.067, 20.823], [10.198, 7.516, 24.079], [5.096, 7.596, 20.634], [4.989, 2.384, 20.585], [6.696, 2.262, 24.075], [8.45, 4.85, 22.982], [4.948, 6.217, 24.459], [6.72, 7.835, 18.634], [6.196, 5.293, 18.608], [10.178, -0.153, 18.901], [6.867, -0.066, 18.911], [4.845, 3.141, 13.459], [10.558, 9.432, 16.147], [1.531, 8.436, 11.472], [6.243, 0.934, 17.125], [2.406, 4.648, 11.192], [6.188, 2.32, 18.375], [7.815, 0.638, 16.53], [3.902, 6.474, 16.679], [9.135, 5.63, 15.198], [4.495, 10.15, 12.922], [8.814, 3.45, 11.444], [3.089, 4.862, 16.406], [8.397, 9.862, 14.08], [5.728, 9.775, 14.108], [7.092, 8.488, 14.218], [1.617, 4.022, 17.27], [10.459, 4.955, 18.997], [1.418, 3.973, 19.333], [10.838, 8.766, 14.607], [9.002, 8.838, 16.88], [1.375, 8.752, 17.122], [0.402, 2.413, 18.611], [5.064, 10.042, 17.252], [6.686, 7.712, 12.768], [3.954, 8.673, 12.227], [8.645, 7.116, 14.354], [10.218, 7.797, 18.951], [4.134, 2.094, 14.627]]}, "run_times": ["melt and quench of 2 cells with the learned potential PET-MAD, 64 runs (174 atoms): 2,269 to 6,109 s each on 4 vCPUs (AMD EPYC, Intel Xeon).", "r²SCAN relaxation, 127 runs (174 atoms): 127 to 1,361 s each on 16 vCPUs (AMD EPYC, Intel Xeon).", "HSE06 single point, 4 runs (174 atoms): 421 to 807 s each on 16 vCPUs (AMD EPYC, Intel Xeon)."]}